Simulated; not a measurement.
{"formula": "In2BP3O12", "space_group": "P6_3/m", "property": "effective masses", "method": {"name": "r²SCAN without spin–orbit coupling or phonons, as the bare bands' conductivity masses, averaged over each edge's carriers at 300 K", "program": "The DFT code and BoltzTraP2 26.3.1", "known_error": "We have no test on bands as narrow as its holes', whose masses depend strongly on the functional, and whose real carriers often hop as small polarons, while in our tests the electrons' masses of 12 semiconductors were 8% off HSE06's."}, "notes": ["A carrier's mass is the harmonic mean over directions.", "The distance to the next band is the least at one k-point, among the states within 0.1 eV of the edge.", "The remaining notes are on the crystal's structure and ground state.", "The gap in r²SCAN is typically 20 to 30% too narrow, by our tests."], "values": {"electron_mass_mₑ": 0.58, "electron_masses_by_direction_mₑ": {"in the ab plane": 0.62, "along c": 0.5}, "electron_density_of_states_mass_mₑ": 0.57, "effective_density_of_conduction_states_at_300_K_per_cm3": 1.1e+19, "conduction_bottom_at": "Γ", "distance_to_the_next_conduction_band_eV": 1.32, "hole_mass_mₑ": 12, "hole_masses_by_direction_mₑ": {"in the ab plane": 16, "along c": 7.3}, "hole_density_of_states_mass_mₑ": 12, "effective_density_of_valence_states_at_300_K_per_cm3": 1.1e+21, "valence_top_at": "Γ", "distance_to_the_next_valence_band_eV": 0.0}, "structure": {"cell": {"a": 8.205, "c": 7.8}, "sites": [["In", "4f", "1/3", "2/3", 0.0447], ["B", "2a", 0, 0, 0.25], ["P", "6h", 0.3501, 0.0417, 0.25], ["O", "6h", 0.0612, 0.1878, 0.25], ["O", "6h", 0.1244, 0.5131, 0.25], ["O", "12i", 0.1542, 0.735, 0.5866]], "relaxed_in": "r²SCAN", "starting_structure": "a measured one from the Crystallography Open Database"}, "ground_state": {"method": "r²SCAN", "program": "dft", "energy_above_hull_meV_per_atom": 11, "magnetic_order": "none"}, "notes_on_the_results": {"notes": ["Two bands meet at the valence top."]}, "run_times": {"this_property": ["r²SCAN single point with band energies, 5 runs (36 atoms, 3×3×3 k-mesh): from 10 s (bands at 20 k-points) to 49 s (bands at 320 k-points) on 16 vCPUs (AMD EPYC), summing to 2.0 min.", "BoltzTraP2, band interpolation and Boltzmann transport (36 atoms, 11 bands, 121 irreducible k-points): 7 s on 4 vCPUs (AMD EPYC).", "Together these used 33 vCPU-minutes."]}}